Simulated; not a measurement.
{"material": "amorphous Ge₄₄Si₂₆Se₃₀", "nominal_atomic_percent": {"Ge": 44.0, "Se": 30.0, "Si": 26.0}, "how_its_cells_were_made": "A learned potential (a NEP) cooled 6 melts of about 100 atoms (starting temperature 1200 K) at 0.7 K/ps, under 0.3 GPa, and another, PET-MAD, annealed them. VASP, in r²SCAN+rVV10 without spin, then relaxed each glass's atoms and volume at 0 K. The melts were cooled under a load, which was chosen to bring six trial glasses near their measured densities. So fast a quench leaves more disorder than a real glass has, and the composition may really crystallise or unmix.", "cell": "Number 2 of 6. One cell's values scatter about the glass's.", "atoms_in_the_cell": {"Ge": 44, "Se": 30, "Si": 26}, "structure": {"method": "A learned potential's quench, last relaxed in r²SCAN+rVV10 by our DFT code.", "cubic_cell_side_angstrom": 13.442, "positions_angstrom": {"Ge": [[11.07, 0.13, 11.14], [11.97, 3.16, 1.14], [2.39, 12.08, 1.76], [8.57, 4.75, 11.93], [6.73, 2.4, 3.45], [4.11, 0.22, 2.6], [6.94, 11.07, 3.97], [1.47, 6.97, 13.03], [4.72, 5.69, 12.13], [1.79, 8.56, 3.05], [9.24, 2.46, 3.47], [11.15, 0.97, 4.26], [1.08, 10.76, 12.51], [3.58, 10.05, 2.46], [12.74, 3.55, 7.06], [8.49, 12.41, 2.55], [11.37, 8.69, 6.81], [5.38, 4.51, 3.3], [9.85, 1.97, 1.09], [7.69, 7.75, 5.56], [3.62, 2.63, 3.31], [6.39, 0.61, 1.78], [6.79, 6.08, 10.81], [10.67, 13.2, 0.1], [5.83, 11.76, 9.1], [13.33, 9.11, 8.25], [4.91, 1.07, 11.6], [0.34, 10.97, 9.92], [9.88, 0.91, 7.51], [8.35, 2.42, 12.62], [12.77, 4.34, 3.13], [9.96, 7.3, 8.42], [10.42, 10.81, 5.86], [1.27, 1.57, 9.68], [1.79, 4.48, 3.07], [2.87, 4.61, 10.91], [10.03, 11.96, 8.07], [11.67, 3.69, 9.33], [0.56, 5.16, 11.65], [8.85, 1.06, 10.69], [3.82, 12.67, 7.86], [5.62, 4.37, 0.72], [7.89, 10.65, 8.23], [6.52, 0.53, 9.84]], "Se": [[1.89, 8.82, 6.92], [3.68, 11.49, 5.82], [10.72, 5.84, 12.1], [8.61, 6.55, 3.66], [13.03, 12.59, 0.48], [13.07, 8.65, 13.26], [13.1, 1.81, 2.97], [6.0, 10.77, 13.01], [5.73, 2.59, 8.75], [11.51, 7.83, 3.0], [2.87, 4.96, 8.53], [6.29, 7.94, 1.71], [2.69, 2.17, 6.1], [13.26, 12.89, 6.97], [7.9, 5.28, 0.71], [7.55, 8.23, 11.47], [2.24, 5.5, 5.24], [9.22, 11.37, 0.46], [7.95, 0.11, 6.32], [13.44, 7.1, 9.63], [0.99, 12.02, 3.84], [2.03, 1.99, 13.4], [9.34, 2.82, 9.05], [3.56, 9.11, 10.43], [6.16, 6.25, 8.52], [2.46, 6.54, 1.8], [8.11, 4.15, 6.35], [3.3, 12.59, 11.73], [10.46, 9.86, 11.09], [5.31, 7.88, 5.33]], "Si": [[4.78, 10.96, 11.12], [2.91, 2.29, 11.25], [1.43, 12.83, 8.73], [10.69, 12.07, 3.73], [1.21, 7.55, 5.16], [11.47, 11.56, 9.91], [0.1, 3.11, 12.8], [8.1, 6.23, 7.33], [11.77, 4.96, 5.26], [12.31, 7.27, 5.12], [12.03, 1.34, 6.46], [6.11, 2.1, 13.41], [6.13, 1.12, 5.38], [5.18, 12.64, 4.52], [5.55, 9.21, 3.49], [4.72, 9.14, 0.57], [12.61, 2.03, 10.85], [9.52, 4.64, 4.61], [13.14, 9.17, 2.1], [11.43, 6.03, 9.9], [3.66, 7.85, 12.37], [4.61, 1.41, 7.13], [8.82, 8.96, 9.72], [1.57, 3.2, 7.89], [12.68, 11.46, 2.53], [8.12, 10.12, 5.83]]}}, "density": {"method": "The volume that VASP's r²SCAN+rVV10 gave after the learned potential's quench.", "known_error": "It was about 4% under the measured density in 32 chalcogenide glasses and films.", "g_per_cm3": 4.3}, "thermal_conductivity": {"method": "Calculated by the harmonic theory of Allen and Feldman, in r²SCAN+rVV10 without spin, by our plane-wave PAW DFT code. That relaxed the cell's atoms again at its volume, to 0.003 eV/Å, and found its force constants by perturbation theory, at 300 eV and Γ. They were interpolated to 4×4×4 wavevectors. The long-ranged forces of the Born charges are left out in this cell, where the filled and empty levels at that k-point, which may be a defect's, lie within 0.5 eV, and the levels there are smeared by 0.05 eV. A mode's diffusivity sums its couplings to the others by the heat flux, and we gave that sum's delta function a Gaussian's standard deviation of 0.58 meV, which is four spacings of the lower half of the modes. The modes have Bose–Einstein statistics, and the structure is frozen at every temperature. Anharmonicity, the long free paths of sound waves, any electrons' heat and a film's interfaces are left out.", "known_error": "It usually reads low, and it failed its check on changes. For about 35 chalcogenide glasses and films at room temperature, it gave a median of about 0.75 of the measured value, and 0.6 to 1.15 for eight in ten. Most bulk selenides read about 0.7, as did Ge₂Sb₂Te₅, the best-measured film, while one laboratory's films and two Te-rich glasses mostly read high. It followed the changes among bulk Ge–Ga–Se glasses, but among like tellurides it did worse than assuming none. Other temperatures are unchecked, and many such glasses soften or crystallise below 600 K.", "at_300_k_w_per_m_k": 0.264, "along_x_y_and_z_at_300_k_w_per_m_k": [0.265, 0.269, 0.258], "by_temperature_w_per_m_k": {"100 K": 0.223, "150 K": 0.246, "200 K": 0.256, "250 K": 0.261, "300 K": 0.264, "400 K": 0.267, "500 K": 0.268, "600 K": 0.269}}, "run_times": ["r²SCAN+rVV10 relaxation, perturbation theory and Allen–Feldman sums in our DFT code (100 atoms): 635 s on 16 vCPUs (AMD EPYC)."]}